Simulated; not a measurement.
{"formula": "Mg2HgZnS4", "space_group": "I-42m", "property": "point defect", "of": {"defect": "Mg on Zn's site"}, "method": {"name": "r²SCAN supercell at one k-point, searched from several starting structures in PBEsol, corrected for its size, and set against HSE06's band edges", "program": "VASP 6.6.1, with our DFT code for the band edges and the permittivity, and pydefect 0.10.1 for the correction"}, "notes": ["Charges from +2 to −2 were calculated, in a supercell of 48 atoms whose images lie 10.6 Å apart. There, at one mean-value k-point, away from Γ, VASP relaxed 15 defect structures with PBEsol, and then, with r²SCAN, the best at each charge that the defect held. A relaxation stops, often at its first step in the second functional, once it is predicted to gain under 4 meV more in the first or 8 meV in the second, and that gain is counted. One that runs out of steps may have up to 50 meV left. The size correction (after Kumagai and Oba) uses a static permittivity of 9.2 to 9.3 by axis.", "The remaining notes are on the crystal's structure and ground state.", "The gap in r²SCAN is typically 20 to 30% too narrow, by our tests."], "caution": "Some of these results are doubtful; see the notes after them.", "structure": {"cell": {"a": 5.691, "c": 11.155}, "sites": [["Mg", "4d", 0, 0.5, 0.25], ["Hg", "2a", 0, 0, 0], ["Zn", "2b", 0, 0, 0.5], ["S", "8i", 0.2326, 0.2326, 0.374]], "relaxed_in": "r²SCAN", "starting_structure": "a calculated one from the Alexandria database"}, "values": {"host_band_gap_eV": 2.79, "stable_charges": [2, 0], "further_charges_may_be_stable": true, "transition_levels": [{"charges": "+2/0", "above_valence_band_eV": 0.09, "below_conduction_band_eV": 2.7}], "formation_energy_with_fermi_level_at_valence_band_top_eV": {"+2": -0.16, "0": 0.02}, "formation_energy_with_fermi_level_in_mid_gap_eV": 0.02, "growth_for_these_energies": {"favours_the_defect": "most", "chemical_potentials_from_elements_at_0_K_eV": {"Mg": -2.87, "Zn": -1.48}, "in_equilibrium_with": ["the phases into which the crystal would decompose, in its place", "solid MgS from the Materials Project", "solid ZnS from the Materials Project"]}}, "ground_state": {"method": "r²SCAN", "program": "our DFT code", "energy_above_hull_meV_per_atom": 29, "magnetic_order": "none"}, "notes_on_the_results": {"notes": ["Aligned by the mean electrostatic potential, HSE06's valence-band top lies 0.43 eV below r²SCAN's, and its conduction-band bottom 0.18 eV above r²SCAN's, whose gap is 2.18 eV with the supercell's settings. These values leave out spin–orbit coupling, which hardly changes the ground state's gap. Unless it is said below, a deep level stays put while those edges move, so its depth changes by that edge's shift.", "The level (+2/0) takes more than one electron at once, and there the charge +1 lies at most 0.09 eV higher (which is what a free hole adds to the charge of 0), so the size of any negative U isn't known.", "At a charge of 0, it has 4 S at 2.44 Å, where Zn had 4 S at 2.34 Å. At a charge of +2, it has 4 S at 2.33 to 2.47 Å, where Zn had 4 S at 2.34 Å, and lies 0.4 Å off the site, and 2 S atoms have moved 0.9 Å off their sites, and two S have formed a bond of 2.13 Å.", "These energies put the crystal 29 meV per atom above its competing phases of other formulas, which is within the functional's error, so it is taken as level with them, which narrows the chemical potentials' range or fixes them.", "That near the valence-band top, and at so high a charge, (+2/0) may not lie in the gap at all, given the error of the correction for the cell's size.", "With the Fermi level less than 0.08 eV above the valence-band top its energy is below zero, so it would form until it had pushed the Fermi level back.", "The level (+2/0) lies inside r²SCAN's own valence band, and would leave the gap if it moved with that edge to HSE06's. An electron that might trap itself beside it wasn't sought. This Mg has no valence electron left to give once the defect's charge is 0, so at +2 the further holes are on the host's atoms. Only the nearest neighbours are listed, so longer bonds may be left out. HSE06 often makes so wide a gap too narrow, by a few tenths of an eV or, in the widest, by over 2 eV, so levels may lie further from one edge or both than is given, and one just inside the true gap may be missed. The edges' error also passes into the formation energies of charged states, and of those with a shallow or localised carrier."], "on_the_method": {"known_error": "This sort of defect wasn't checked systematically, but donors' levels deeper than 0.1 eV were 0.4 eV from measured ones on average, and anion vacancies' 0.6 eV; formation energies were 0.5 eV off for Schottky and Frenkel pairs, nearly all in halides, and a like calculation of neutral oxygen vacancies was 0.8 eV off."}}, "run_times": {"this_property": ["Our DFT code, r²SCAN single point (8 atoms, 75 k-points): 4 s on 4 vCPUs (AMD EPYC).", "Our DFT code, HSE06 single point (8 atoms, 75 k-points): 25 s on 16 vCPUs (AMD EPYC).", "Our DFT code, r²SCAN single point with band energies (8 atoms, 5×5×5 k-mesh, bands at 4 k-points): 6 s on 4 vCPUs (AMD EPYC).", "Our DFT code, r²SCAN DFPT Γ-point phonons, permittivity and Born charges with their ground state (8 atoms, 75 k-points, further k-points of its own for the field's response): 23 s on 16 vCPUs (AMD EPYC).", "pydefect, finite-size charge corrections, 17 runs: 2 to 5 s each on 4 vCPUs, summing to 46 s.", "Its runs, timed or not, include those on the perfect crystal, and any on an element, but not those behind its hull of competing phases."]}}